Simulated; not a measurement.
{"formula": "SiC", "space_group": "P6_3mc", "property": "surface energy and band edges", "of": {"face": "(1 0 -1 1)", "terminations": ["Si, with C at 0.49 Å beneath it as cut", "Si, with C at 1.08 Å beneath it as cut"]}, "method": {"name": "r²SCAN on a slab, with HSE06 for the band edges that are marked so", "program": "our DFT code", "known_error": "We haven't tested such a face's values against measurement."}, "notes": ["The surface stress is rough: in our test on one face of a metal, it went from 0.8 to 1.9 N/m with the mesh and the thickness.", "The cut breaks 17.1 Si–C (1.88 to 1.90 Å) bonds per nm², for the two new faces together.", "The slab's two sides differ, so its energy and stress are their means, and any pair of numbers is in the order of the terminations.", "The slab is bare and stoichiometric. A learned potential (PET-OMat) chose its cut and starting positions, from which r²SCAN relaxed it, with its middle held. A reconstruction may have been missed.", "The remaining notes are on the crystal's structure and ground state.", "The gap in r²SCAN is typically 20 to 30% too narrow, by our tests."], "caution": "Some of these results are doubtful; see the notes after them.", "values": {"mean_surface_energy_J_per_m2": 3.77, "ionisation_energy_eV": null, "electron_affinity_eV": null, "mean_tensile_surface_stress_averaged_over_directions_N_per_m": -0.7, "outer_atoms_move_out_from_slab_middle_A": [{"Si": -0.27}, {"Si": -0.33}]}, "measured": ["Measured on SiC (hexagonal, P63mc): mean surface energy 3 J/m².", "Measured on SiC (phase not stated): mean surface energy 2.8 J/m² (ceramic)."], "structure": {"cell": {"a": 3.075, "c": 5.048}, "sites": [["Si", "2b", "1/3", "2/3", 0], ["C", "2b", "1/3", "2/3", 0.3758]], "relaxed_in": "r²SCAN", "starting_structure": "a measured one from the Crystallography Open Database", "slab": {"atoms": 40, "thickness_A": 23.6, "surface_cell": {"a": 3.08, "b": 5.91, "gamma": 74.9}}}, "ground_state": {"method": "r²SCAN", "program": "our DFT code", "energy_above_hull_meV_per_atom": 0, "magnetic_order": "none"}, "notes_on_the_results": {"notes": ["Once relaxed, the slab seems to have an electric field inside, which tilts its levels from one face to the other. So its levels are unreliable, and aren't given as values.", "Relaxing forms new Si–C bonds of 2.06 Å in place of severed ones.", "It moves Si atoms by up to 1.1 Å, so the values are of a face that has rearranged, and may no longer end as it was cut.", "The slab has no gap, because its faces have states of their own or charge passes between them. Moments or a larger reconstruction could open a gap and lower the energy.", "The remaining notes are on the crystal's structure and ground state.", "Another structure of this formula is level with the crystal within the error of its estimate. The estimate rests on a stored DFT result in VASP's r²SCAN, shifted by a fit to the scale of our DFT code's r²SCAN. Only the shift depends on a structure that a learned potential relaxed."]}, "run_times": {"this_property": ["The learned potential PET-OMat, first guess at the structure, which DFT may not use (4 atoms): 9 s on 4 vCPUs (Intel Xeon).", "The learned potential PET-OMat, screening and relaxations of candidate slabs, 4 runs (at most 128 atoms): from 35 s (1 face) to 4.1 min (12 faces) on 16 vCPUs (AMD EPYC), summing to 6.3 min.", "Our DFT code, r²SCAN relaxation in a fixed cell (24 atoms, 24 k-points, cell with vacuum, 5 steps): 17 s on 4 vCPUs (AMD EPYC 9R45).", "Our DFT code, r²SCAN relaxation in a fixed cell, 6 runs (cell with vacuum): from 11 s (28 atoms, 16 k-points, 5 steps) to 43 s (40 atoms, 84 k-points, 5 steps) on 16 vCPUs (AMD EPYC), summing to 2.1 min.", "Our DFT code, r²SCAN single point, 14 runs: from 4 s (4 atoms, 245 k-points) to 43 s (4 atoms, 5,040 k-points) on 4 vCPUs, summing to 3.8 min.", "Our DFT code, r²SCAN single point, 5 runs (cell with vacuum): from 9 s (28 atoms, 28 k-points) to 85 s (40 atoms, 180 k-points) on 16 vCPUs (AMD EPYC), summing to 3.8 min.", "Our DFT code, r²SCAN single point with band energies, 2 runs (cell with vacuum): 16 s (32 atoms, 28 k-points, bands at 37 k-points) and 25 s (44 atoms, 16 k-points, bands at 28 k-points) on 16 vCPUs (AMD EPYC).", "Our DFT code, r²SCAN single point with band energies, 2 runs (4 atoms, bands at 1 k-point): 4 s (320 k-points) and 4 s (196 k-points) on 4 vCPUs (Intel Xeon).", "Our DFT code, HSE06 single point with band energies (4 atoms, 320 k-points, bands at 1 k-point): 10 s on 16 vCPUs (Intel Xeon).", "Our DFT code, HSE06 single point, 3 runs (cell with vacuum): from 30 s (24 atoms, 12 k-points) to 5.3 min (28 atoms, 28 k-points) on 16 vCPUs (AMD EPYC), summing to 6.8 min.", "Together these used 5.6 vCPU-hours.", "These runs were for 4 cuts of its faces together."]}}